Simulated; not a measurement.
{"material": "amorphous Sb₁₉Se₄₀.₅Te₄₀.₅", "family": "chalcogenide glasses", "design": {"Ge": 0, "As": 0, "Sb": 19, "Si": 0, "Ga": 0, "chalcogens": {"Te": 50, "Se": 50}}, "nominal_atomic_percent": {"Sb": 19, "Se": 40.5, "Te": 40.5}, "method": "One small cell of this glass, which a learned potential quenched from the melt. r²SCAN-D3 in the DFT code relaxed the atoms without spin, in a cell whose volume the potential had set, and HSE06 was run on the result. A gap lies between a cell's highest filled and lowest empty levels at Γ. The gap without tail states leaves about four orbitals per hundred atoms out of each band. The formation energy is from the elements' crystals, with no correction. The quench is many orders of magnitude faster than any real melt's, and the glass has no hydrogen or pores, so a deposited film may be denser or lighter. This composition may crystallise or unmix when it is really melted. In tests r²SCAN-D3 lowered the potential's resting cells by 20 to 75 meV/atom, so the potential's structures are approximate. No glass with Sb and without Ge was compared with measurements. In such selenides this potential has given Sb four Se at 2.72 Å, where measured Ge–Ga–Sb–Se glasses have three at 2.58 Å, so this network may be its artefact.", "check_against_measurements": "None of these values has been checked against measurements.", "atoms_in_the_cell": {"Sb": 16, "Se": 33, "Te": 33}, "shows_crystalline_order": false, "formation_energy_ev_per_atom": -0.01, "r2scan_gap_ev": 0.255, "r2scan_gap_without_tail_states_ev": 0.637, "hse06_gap_ev": 0.355, "hse06_gap_without_tail_states_ev": 0.843, "relaxation": {"converged": true, "steps": 24, "energy_change_ev": -4.394, "largest_force_left_ev_per_angstrom": 0.051}, "structure_from_the_learned_potential": {"cubic_cell_side_angstrom": 13.901, "positions_angstrom": {"Sb": [[8.152, 4.554, 9.055], [10.102, 4.79, 3.646], [9.835, 12.002, 0.954], [9.662, 0.756, 8.811], [2.52, 7.726, 4.026], [10.077, 8.366, 5.943], [12.953, 9.815, 11.322], [7.905, 11.356, 8.311], [5.681, 8.086, 0.514], [3.506, 5.08, 8.446], [12.884, 6.17, 1.77], [13.839, 1.385, 2.945], [11.747, 11.356, 7.84], [1.331, 11.904, 2.702], [7.895, 9.726, 3.116], [5.295, 1.751, 10.073]], "Se": [[10.837, 4.57, 1.189], [0.549, 8.648, 2.759], [10.1, 9.668, 9.014], [6.203, 7.591, 2.976], [0.967, 1.924, 5.309], [10.851, 5.089, 7.484], [7.676, 2.235, 7.893], [2.643, 13.729, 12.146], [8.163, 9.935, 0.474], [2.173, 0.398, 2.087], [12.506, 5.549, 4.276], [11.472, 1.433, 13.153], [11.496, 12.026, 11.57], [8.281, 13.079, 10.36], [1.0, 10.883, 12.665], [5.737, 12.997, 7.579], [5.731, 0.894, 4.276], [11.608, 2.879, 6.955], [9.92, 8.03, 3.349], [11.868, 10.197, 5.541], [0.802, 7.172, 11.31], [3.91, 10.227, 1.031], [3.477, 2.0, 12.023], [12.932, 12.854, 3.476], [6.147, 13.122, 13.649], [9.264, 12.053, 3.455], [13.226, 2.616, 9.679], [7.754, 9.511, 5.93], [11.957, 10.497, 1.422], [1.257, 7.864, 6.344], [3.601, 6.439, 0.514], [10.631, 0.994, 1.389], [9.34, 13.007, 6.759]], "Te": [[2.124, 4.88, 11.421], [4.676, 4.388, 2.748], [11.231, 5.747, 11.652], [5.72, 4.515, 10.659], [5.287, 6.311, 6.538], [13.255, 13.375, 12.811], [5.309, 11.781, 2.521], [7.682, 6.14, 13.33], [8.719, 7.61, 11.23], [4.602, 8.142, 10.492], [7.538, 1.139, 12.612], [0.914, 5.45, 6.952], [4.683, 8.84, 7.786], [11.522, 8.543, 13.762], [2.235, 11.863, 5.442], [5.81, 3.403, 5.082], [0.412, 0.348, 9.286], [2.082, 4.763, 3.918], [10.587, 2.136, 4.672], [9.637, 3.423, 11.193], [13.586, 0.026, 6.616], [7.766, 1.083, 2.717], [13.819, 3.325, 12.201], [3.733, 11.936, 8.658], [0.381, 10.413, 8.826], [4.732, 12.231, 11.482], [3.46, 2.327, 7.922], [6.937, 2.989, 0.867], [4.525, 10.405, 4.932], [0.939, 4.127, 1.212], [2.13, 8.421, 13.219], [12.632, 6.178, 9.158], [6.709, 9.799, 11.125]]}}, "structure_relaxed_by_dft": {"cubic_cell_side_angstrom": 13.901, "positions_angstrom": {"Sb": [[8.079, 4.802, 8.885], [10.006, 4.681, 4.105], [9.665, 12.031, 0.682], [9.538, 0.823, 8.825], [2.98, 7.191, 4.049], [10.164, 8.386, 6.346], [12.973, 9.669, 11.165], [7.706, 11.4, 8.286], [5.837, 8.481, 0.342], [3.515, 5.158, 8.656], [12.655, 5.839, 1.91], [13.473, 1.514, 3.151], [11.952, 11.371, 7.88], [0.878, 11.967, 2.618], [8.085, 9.514, 3.311], [5.333, 1.857, 9.977]], "Se": [[10.582, 4.257, 1.56], [0.924, 8.058, 2.66], [10.264, 9.839, 9.133], [6.148, 7.78, 2.878], [1.117, 1.671, 5.334], [10.61, 5.021, 7.353], [7.579, 2.422, 7.933], [2.774, 0.108, 12.336], [8.406, 9.668, 0.577], [1.498, 0.418, 1.699], [12.465, 5.502, 4.45], [11.284, 1.351, 12.666], [11.361, 11.768, 11.518], [8.18, 13.303, 10.457], [0.912, 10.948, 12.566], [5.774, 13.029, 7.229], [6.665, 0.882, 4.327], [11.89, 3.039, 7.135], [10.0, 7.821, 3.693], [11.758, 10.243, 5.561], [0.76, 6.955, 10.865], [4.195, 10.694, 0.587], [3.711, 2.306, 12.153], [12.677, 12.98, 3.765], [7.105, 13.126, 13.9], [9.21, 12.53, 3.208], [12.847, 2.362, 10.056], [7.773, 9.423, 6.266], [11.908, 10.537, 1.517], [1.261, 7.749, 5.972], [3.839, 6.717, 0.027], [11.138, 0.649, 0.99], [9.205, 13.008, 6.87]], "Te": [[1.968, 4.613, 11.503], [4.802, 3.643, 2.245], [11.025, 6.081, 11.496], [5.692, 4.588, 10.721], [5.177, 6.488, 6.713], [13.216, 12.997, 12.782], [5.257, 11.848, 2.515], [7.901, 6.444, 13.382], [8.492, 7.837, 11.032], [3.826, 8.334, 10.411], [7.44, 1.393, 12.654], [0.966, 5.438, 6.958], [4.381, 9.064, 7.814], [11.997, 8.515, 0.081], [2.065, 11.786, 5.27], [6.133, 3.315, 4.629], [0.461, 0.322, 9.475], [2.103, 4.317, 4.082], [10.627, 1.983, 5.037], [9.592, 3.786, 11.069], [13.456, 0.118, 6.875], [8.697, 1.14, 2.651], [13.664, 3.051, 12.382], [3.601, 12.302, 8.347], [0.521, 10.311, 8.783], [4.402, 12.571, 11.066], [3.53, 2.468, 7.845], [7.238, 3.451, 0.791], [4.165, 10.182, 4.527], [1.117, 4.153, 1.493], [1.678, 8.029, 0.179], [12.82, 6.136, 9.191], [6.165, 9.538, 11.33]]}}, "run_times": ["a learned potential's quench at 0.5 K/ps in LAMMPS, 4 melts to a run, 4 runs (400 atoms): 4,528 to 5,902 s each on 4 vCPUs (AMD EPYC).", "a learned potential's quench of 6 small cells in LAMMPS (82 atoms): 258 s on 4 vCPUs (AMD EPYC).", "r²SCAN-D3 relaxation, 6 runs (78 to 82 atoms): 251 to 1,089 s each on 16 vCPUs (AMD EPYC, Intel Xeon).", "r²SCAN-D3 single point, 6 runs (78 to 82 atoms): 11 to 22 s each on 16 vCPUs (AMD EPYC, Intel Xeon).", "HSE06 single point, 6 runs (78 to 82 atoms): 34 to 69 s each on 16 vCPUs (AMD EPYC, Intel Xeon)."]}